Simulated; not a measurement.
{"formula": "Zr2Cr3Mn", "space_group": "C2/m", "property": "surface energy and work function", "of": {"face": "(1 1 0)", "terminations": ["Zr, with Cr at 0.53 Å beneath it as cut", "Cr2Mn, with Zr at 1.60 Å beneath it as cut"]}, "method": {"name": "r²SCAN on a slab", "program": "dft", "known_error": "In our r²SCAN tests on four faces of Fe and Ni, work functions were 0.25 to 1.0 eV too low, and Fe's mean surface energy matched measurement; other magnets' are untested."}, "notes": ["The slab was started in the crystal's magnetic order, and no other was tried at the face.", "The surface stress is rough: in our test on one face of a metal, it went from 0.8 to 1.9 N/m with the mesh and the thickness.", "The moments are sizes, for each element's outermost atoms, however deep those lie. Each is within a sphere whose radius is about 0.4 of its atom's shortest bond, so a change in that bond at the face changes the value by that alone.", "The cut breaks 25.6 Zr–Cr (2.93 to 3.12 Å), 12.8 Zr–Mn (2.93 to 3.12 Å), 8.5 Cr–Cr (2.57 to 2.69 Å), 4.3 Cr–Mn (2.57 Å) and 4.3 Zr–Zr (3.20 Å) bonds per nm², for the two new faces together.", "The slab's two sides differ, so its energy and stress are their means, and any pair of numbers is in the order of the terminations.", "The slab is bare and stoichiometric. A learned potential (PET-OMat) chose its cut and starting positions, from which r²SCAN relaxed it, with its middle held. A reconstruction may have been missed, and no other thickness was tried.", "The remaining notes are on the crystal's structure and ground state.", "r²SCAN puts the magnetic metals Cr, Fe and Co too low in energy beside many of their compounds, so one that has been made can seem unstable, most of all where that element is among its competing phases.", "r²SCAN can give a metal moments that are too large, or that the real one lacks, and can choose the wrong order.", "r²SCAN's large moments on Cr made several metals' volumes over 5% too large in our tests."], "values": {"mean_surface_energy_J_per_m2": 2.03, "work_function_eV": [3.95, 4.42], "mean_tensile_surface_stress_averaged_over_directions_N_per_m": 0.1, "outer_atoms_move_out_from_slab_middle_A": [{"Zr": -0.16}, {"Mn": -0.05, "Cr": {"least": -0.1, "greatest": 0.06}}], "moment_within_spheres_of_topmost_atoms_μB": [{"Cr": 3.43, "Mn": 3.12}, {"Cr": 3.25, "Mn": 3.65}], "their_moment_within_spheres_in_the_crystal_μB": [{"Cr": 2.7, "Mn": 3.11}, {"Cr": 2.67, "Mn": 3.11}]}, "structure": {"cell": {"a": 8.769, "b": 5.373, "c": 5.32, "beta": 127.34}, "sites": [["Zr", "4i", 0.3749, 0, 0.6242], ["Cr", "2a", 0, 0, 0], ["Cr", "4e", 0.25, 0.25, 0], ["Mn", "2c", 0, 0, 0.5]], "relaxed_in": "r²SCAN", "starting_structure": "a calculated one from the Alexandria database", "slab": {"atoms": 18, "thickness_A": 12.8, "surface_cell": {"a": 5.14, "b": 5.14, "gamma": 62.3}}}, "ground_state": {"method": "r²SCAN", "program": "dft", "energy_above_hull_meV_per_atom": 76, "magnetic_order": "ferrimagnetic"}, "notes_on_the_results": {"notes": ["Another cut of this face gives 2.27 J/m².", "The remaining notes are on the crystal's structure and ground state.", "The crystal's relaxation began in space group R-3m with 6 atoms in the primitive cell, and didn't keep that symmetry."]}, "run_times": {"this_property": ["The learned potential PET-OMat, first guess at the structure, which DFT may not use (6 atoms): 8 s on 4 vCPUs (AMD EPYC).", "The learned potential PET-OMat, screening and relaxations of candidate slabs, 4 runs (at most 96 atoms): from 44 s (1 face) to 3.2 min (12 faces) on 16 vCPUs, summing to 5.5 min.", "r²SCAN relaxation in a fixed cell, 6 runs (spin-polarised, cell with vacuum): from 2.2 min (18 atoms, 64 k-points, 6 steps) to 5.8 min (18 atoms, 56 k-points, 8 steps) on 16 vCPUs (Intel Xeon), summing to 25 min.", "r²SCAN single point, 12 runs (spin-polarised): from 38 s (6 atoms, 1,936 k-points) to 4.9 min (12 atoms, 1,232 k-points) on 16 vCPUs (Intel Xeon), summing to 35 min.", "Together these used 18 vCPU-hours.", "These runs were for 6 cuts of its faces together."]}}